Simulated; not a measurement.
{"formula": "Zr5O2", "space_group": "C2/c", "property": "electric field gradients and quadrupole couplings", "method": {"name": "r²SCAN", "program": "dft", "known_error": "In our tests on 74 crystals, 83 quadrupole couplings of various elements lay typically 10% from the measured ones, and within 25% four times in five, though small ones can be far off."}, "notes": ["The gradients are for atoms at rest. Vzz is the tensor's principal value of largest size. A coupling is the size of eQVzz/h, for the isotope's tabulated quadrupole moment Q (Stone, IAEA, INDC(NDS)-0833, 2021). A site's number counts its element's sites in the structure's order."], "caution": "Some of these results are doubtful; see the notes after them.", "values": {"sites": {"Zr1": {"Vzz_1e21_V_per_m2": -3.09, "asymmetry": 0.72, "isotope": "91Zr", "quadrupole_coupling_size_MHz": 13.2, "highest_NQR_line_MHz": 3.65}, "Zr2": {"Vzz_1e21_V_per_m2": -3.09, "asymmetry": 0.83, "isotope": "91Zr", "quadrupole_coupling_size_MHz": 13.2, "highest_NQR_line_MHz": 3.58}, "Zr3": {"Vzz_1e21_V_per_m2": 2.38, "asymmetry": 0.66, "isotope": "91Zr", "quadrupole_coupling_size_MHz": 10.1, "highest_NQR_line_MHz": 2.83}, "O": {"Vzz_1e21_V_per_m2": 0.78, "asymmetry": 0.94, "Vzz_axis": "at 86° to its shortest bond (to Zr)", "isotope": "17O", "quadrupole_coupling_size_MHz": 0.484, "highest_NQR_line_MHz": 0.129}}}, "structure": {"cell": {"a": 14.263, "b": 5.661, "c": 6.132, "beta": 104.74}, "sites": [["Zr", "4e", 0, 0.0923, 0.25], ["Zr", "8f", 0.1028, 0.4201, 0.9547], ["Zr", "8f", 0.1999, 0.0812, 0.6495], ["O", "8f", 0.151, 0.2462, 0.2995]], "relaxed_in": "r²SCAN", "starting_structure": "a calculated one from the Open Quantum Materials Database"}, "ground_state": {"method": "r²SCAN", "program": "dft", "energy_above_hull_meV_per_atom": 6, "magnetic_order": "none"}, "notes_on_the_results": {"notes": ["By Löwdin's projections, O's p orbital along the axis of Vzz holds 1.63 electrons, and the two across it 1.65 each on average. These counts move charge from anions to cations, so they compare only between sites with like neighbours, and to about 0.03 electron. In our tests an imbalance of under 0.2 electron followed the gradient poorly.", "At Zr1, Zr2 and Zr3, a coarser mesh of k-points may change the gradient by up to a quarter, or by 0.04 × 10²¹ V/m² where it is small.", "Where the asymmetry is near 1, Vzz's sign and axis say little."]}, "run_times": {"this_property": ["r²SCAN single point with electric field gradients, 2 runs (14 atoms): 13 s (405 k-points) and 24 s (880 k-points) on 16 vCPUs (AMD EPYC).", "r²SCAN single point (14 atoms, 405 k-points): 11 s on 16 vCPUs (AMD EPYC).", "Together these used 13 vCPU-minutes."]}}